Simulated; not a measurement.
{"formula": "Ba5Ta4O15", "space_group": "P-3m1", "property": "the electronic and static permittivities, Born charges and optical vibrations at Γ", "method": {"name": "the dielectric response, starting from the crystal as relaxed in r²SCAN+rVV10", "program": "our DFT code", "run_in": "r²SCAN+rVV10", "as_run": ["Our DFT code calculated the response to a field by perturbation theory in r²SCAN, and the vibrations at Γ from displacements in r²SCAN+rVV10, for the relaxed crystal."], "by_quantity": ["birefringence: r²SCAN, of the electrons alone, at long wavelengths; in size", "electronic permittivity: r²SCAN", "refractive index: r²SCAN, of the electrons alone, at long wavelengths"], "in_general": "Perturbation theory gives the electronic permittivity and, except in most magnets, the Born charges. Where it can't take the ground state's functional, another stands in. Harmonic vibrations give the ions' part. Against measurements, r²SCAN's electronic permittivity was typically 5% off (HSE06's 2%), at worst 31% high or 66% low, and the top frequency 3%. Across 120 crystals, r²SCAN's static permittivity was typically 4% off below 20, and 21% above. Our DFT code gives the electrons' response and force constants. A repeat uses VASP. Our own scripts take slopes where runs give only forces or Berry phases, impose symmetry and sum rules, find the modes, and apply Gonze and Lee's formulas."}, "notes": ["Our DFT code calculated the response to a field by perturbation theory in r²SCAN, and the vibrations at Γ from displacements in r²SCAN+rVV10, for the relaxed crystal."], "structure": {"cell": {"a": 5.78, "c": 11.781}, "sites": [["Ba", "1a", 0, 0, 0], ["Ba", "2d", "1/3", "2/3", 0.2117], ["Ba", "2d", "1/3", "2/3", 0.5687], ["Ta", "2c", 0, 0, 0.3147], ["Ta", "2d", "1/3", "2/3", 0.8958], ["O", "3e", 0.5, 0, 0], ["O", "6i", 0.164, 0.836, 0.387], ["O", "6i", 0.1685, 0.8315, 0.8086]], "relaxed_in": "r²SCAN+rVV10", "starting_structure": "a measured one from the Crystallography Open Database"}, "values": {"electronic_permittivity": "4.42 (in r²SCAN)", "static_permittivity": 34.0, "refractive_index": "2.102 (in r²SCAN)", "birefringence": "0.11 (in r²SCAN)", "lowest_optical_vibration_at_Γ_in_cm⁻¹": 71, "highest_vibration_at_Γ_without_the_longitudinal_shift_in_cm⁻¹": 869, "highest_vibration_at_Γ_with_the_longitudinal_shift_in_cm⁻¹": 873}, "notes_on_the_results": {"notes": ["Electronic permittivity ε∞, with the ions held: 4.57 in the plane of a and b and 4.11 along c, with a mean of 4.42. Well below the gap and above the vibrations, the mean gives a refractive index of 2.102, and the birefringence is 0.110, with the lower index for a field along c.", "Born charges in e, as means over directions, with their range over an element's sites: Ba +2.65 to +3.09, Ta +5.74 to +7.01, O −2.94 to −2.40.", "Static permittivity, with the ions free and the cell held: 42.1 in the plane of a and b and 17.6 along c, with a mean of 34.0. Of the 29.5 that the ions add to the mean, 10.9 comes from the vibration at 192 cm⁻¹ (kinetic energy 58% O and 41% Ta), 5.04 from that at 71 cm⁻¹ (73% Ba and 18% Ta) and 4.02 from that at 141 cm⁻¹ (64% Ba, 20% Ta and 16% O). The polar vibrations' mean frequency, weighted by what each adds and taken over inverse squares, is 125 cm⁻¹.", "Optical vibrations at Γ, without the longitudinal shift, run from 71 to 869 cm⁻¹, and number 69. The lowest one's kinetic energy is 73% Ba and 18% Ta, and the highest one's 98% O. With the field that a long polar wave brings, the highest frequency in any direction is 873 cm⁻¹."]}, "run_times": {"this_calculation": ["Our DFT code, r²SCAN+rVV10 finite-difference Γ-point phonons with their ground state (24 atoms, 36 k-points): 68 s on 16 vCPUs (AMD EPYC).", "Our DFT code, r²SCAN DFPT permittivity and Born charges with their ground state (24 atoms, 36 k-points, further k-points of its own for the field's response): 10 s on 16 vCPUs (AMD EPYC).", "Together these used 21 vCPU-minutes."]}}